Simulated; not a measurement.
{"formula": "C12H10Cl3N2Sb", "space_group": "P-1", "property": "band gap", "method": {"name": "HSE06, without phonons or spin–orbit coupling, but for the values that name the coupling", "program": "dft", "known_error": "In our tests on 150 semiconductors to which it gave 1 to 4 eV, HSE06 missed the measured gap by 0.3 eV on average, and was up to about 1 eV too narrow in ionic ones."}, "notes": ["The change that spin–orbit coupling makes to the gap is from HSE06 made self-consistent with it.", "Coordinates of k are in the reciprocal axes of the conventional cell."], "values": {"band_gap_eV": 2.68, "gap_type": "indirect", "valence_top_at": "zone-boundary point k = (0.5, 0, 0.5)", "conduction_bottom_at": "zone-boundary point k = (0, 0, 0.5)", "least_direct_gap_eV": 2.73, "least_direct_gap_at": "zone-boundary point k = (0, 0, 0.5)", "band_gap_with_spin_orbit_eV": 2.67, "least_direct_gap_with_spin_orbit_eV": 2.73}, "structure": {"cell": {"a": 8.879, "b": 8.995, "c": 9.318, "alpha": 79.52, "beta": 68.19, "gamma": 75.48}, "sites": [["N", "2i", 0.0794, 0.1264, 0.2121], ["N", "2i", 0.2666, 0.2389, 0.7236], ["H", "2i", 0.0843, 0.6936, 0.8553], ["H", "2i", 0.074, 0.506, 0.1293], ["H", "2i", 0.1635, 0.4065, 0.5852], ["H", "2i", 0.2548, 0.9595, 0.2775], ["H", "2i", 0.3139, 0.6025, 0.5921], ["H", "2i", 0.3081, 0.5733, 0.1482], ["H", "2i", 0.3802, 0.085, 0.864], ["H", "2i", 0.4248, 0.1412, 0.2705], ["H", "2i", 0.455, 0.737, 0.1216], ["H", "2i", 0.4922, 0.6796, 0.685], ["C", "2i", 0.0294, 0.2763, 0.1711], ["C", "2i", 0.1178, 0.3857, 0.1628], ["C", "2i", 0.2202, 0.0814, 0.2444], ["C", "2i", 0.249, 0.3803, 0.6487], ["C", "2i", 0.2625, 0.3418, 0.201], ["C", "2i", 0.3138, 0.1843, 0.2408], ["C", "2i", 0.3335, 0.4884, 0.6528], ["C", "2i", 0.3495, 0.4591, 0.1993], ["C", "2i", 0.3719, 0.2004, 0.8034], ["C", "2i", 0.4434, 0.4504, 0.7358], ["C", "2i", 0.4627, 0.3007, 0.8114], ["C", "2i", 0.47, 0.434, 0.2608], ["Sb", "2i", 0.0799, 0.0542, 0.7772], ["Cl", "2i", 0.0406, 0.773, 0.4033], ["Cl", "2i", 0.2371, 0.8237, 0.9796], ["Cl", "2i", 0.3023, 0.9173, 0.5708]], "relaxed_in": "r²SCAN+rVV10", "starting_structure": "a measured one from the Crystallography Open Database"}, "ground_state": {"method": "r²SCAN+rVV10", "program": "dft", "energy_above_hull_meV_per_atom": 225, "band_gap_eV": 1.95, "band_gap_with_spin_orbit_eV": 1.94, "magnetic_order": "none"}, "run_times": {"this_property": ["HSE06 single point with band energies, 2 runs (56 atoms): 31 s (8 k-points, bands at 2 k-points) and 54 s (18 k-points, bands at 7 k-points) on 32 vCPUs (AMD EPYC).", "HSE06+SOC single point with band energies (56 atoms, 8 k-points, bands at 2 k-points): 3.3 min on 32 vCPUs (AMD EPYC).", "Together these used 2.5 vCPU-hours."]}}